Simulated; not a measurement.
{"formula": "Pb2MgTeO6", "space_group": "R-3", "property": "refractive index and optical absorption", "method": {"name": "r²SCAN by independent particles, moved to HSE06's gap, without excitons, local fields, phonons or spin–orbit coupling", "program": "dft", "known_error": "In our tests on 54 crystals with direct gaps over 1.2 eV, it missed the refractive index measured below the gap by 3% on average, while Abbe numbers were about a quarter too high, and absorption near the edge was often only half the measured."}, "notes": ["If p, d or f levels of Pb and Te form a band edge, spin–orbit coupling mixes them, which can brighten a weak or forbidden transition, though not one that parity forbids.", "The remaining notes are on the crystal's structure and ground state.", "The gap in r²SCAN is typically 20 to 30% too narrow, by our tests."], "caution": "Some of these results are doubtful; see the notes after them.", "structure": {"cell": {"a": 5.668, "c": 13.778}, "sites": [["Pb", "6c", 0, 0, 0.2516], ["Mg", "3a", 0, 0, 0], ["Te", "3b", 0, 0, 0.5], ["O", "18f", 0.0158, 0.4714, 0.2475]], "relaxed_in": "r²SCAN", "starting_structure": "a calculated one from the Alexandria database"}, "values": {"refractive_index_at_long_wavelengths": 2.21, "electronic_permittivity": 4.88, "refractive_index_at_589_nm": 2.27, "refractive_index_at_589_nm_by_polarisation": {"across c": 2.27, "along c": 2.28}, "birefringence_at_long_wavelengths": 0.001, "birefringence_at_589_nm": 0.002, "abbe_number": 26, "onset_of_direct_absorption_at_1_per_μm_eV": 4.48, "onset_above_band_gap_eV": 0.45, "onset_of_direct_absorption_at_10_per_μm_eV": 4.78, "direct_absorption_at_589_nm_per_μm": 0, "efficiency_of_an_ideal_solar_cell_0.5_μm_thick_by_direct_absorption_percent": 0.0}, "ground_state": {"method": "r²SCAN", "program": "dft", "energy_above_hull_meV_per_atom": 2, "magnetic_order": "none"}, "notes_on_the_results": {"notes": ["Every transition is moved up by 0.76 eV, which makes the least direct gap 4.35 eV, as in HSE06. The band gap in HSE06 is 4.02 eV, and without phonons nothing is absorbed between the two.", "The transition across r²SCAN's least direct gap, at Γ, is forbidden or nearly so: its Kane energy 2|p|²/m is under 0.01 eV. The first transition at that point whose mean Kane energy is 1 eV or more lies 1.32 eV higher.", "Up to 11 eV, the mean ε₂, smoothed by 0.1 eV, has peaks of 3.8 at 5.5 eV, 9.3 at 6.4 eV, 8.7 at 7.3 eV and 4.6 at 10.3 eV.", "Spin–orbit coupling, which is left out, narrows the least direct gap by 0.39 eV, and may move the onsets by as much.", "The onsets share the error of HSE06's gap. In our tests on crystals other than halides to which it gave 4 to 6 eV, HSE06 missed 14 measured band gaps by 0.4 eV on average, nearly always too narrow, and 28 edges of absorption by as much, either way."]}, "run_times": {"this_property": ["HSE06 single point with band energies (10 atoms, 50 k-points, bands at 2 k-points): 22 s on 16 vCPUs (Intel Xeon).", "r²SCAN single point with independent-particle optics (10 atoms, 5×5×5 k-mesh, 74 bands, k·p interpolation between the k-points): 52 s on 4 vCPUs (Intel Xeon).", "r²SCAN single point with independent-particle optics (10 atoms, 5×5×5 k-mesh, 1 k-point for the optics, 18 empty bands): 10 s on 4 vCPUs (Intel Xeon).", "Together these used 10 vCPU-minutes."]}}